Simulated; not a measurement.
{"formula": "CoPdAl2", "space_group": "P4/mmm", "property": "magnetocrystalline anisotropy and orbital moments", "method": {"name": "r²SCAN with spin–orbit coupling, in the projected form, by second variation, summed by tetrahedra", "program": "dft", "known_error": "On 20 ferromagnetic metals in our tests, given their measured structures and orders, it had the measured easy direction for 16 and the anisotropy constant within a factor of two for 10, but another order can reverse its sign. r²SCAN has no unique form for spins that can tilt. On 60 random magnets with small cells, in the DFT code but with smearing, older PAW data and coarser k-meshes, the spin–orbit part in its multicollinear form, which we trust less, differed from the projected form's by a median of 21%, and had the other sign for 6. In the projected form, second variation came within 10% of self-consistent runs for 56 of the 58 of those that had both."}, "notes": ["The anisotropy is for 0 K, and includes the dipolar energy. We haven't tested the orbital moments against measurements.", "The remaining notes are on the crystal's structure and ground state.", "r²SCAN puts the magnetic metals Cr, Fe and Co too low in energy beside many of their compounds, so one that has been made can seem unstable, most of all where that element is among its competing phases.", "r²SCAN can give a metal moments that are too large, or that the real one lacks, and can choose the wrong order."], "structure": {"cell": {"a": 2.944, "c": 5.933}, "sites": [["Co", "1a", 0, 0, 0], ["Pd", "1b", 0, 0, 0.5], ["Al", "2h", 0.5, 0.5, 0.227]], "relaxed_in": "r²SCAN", "starting_structure": "a calculated one from the Alexandria database"}, "values": {"anisotropy_constant_MJ_per_m3": -0.13, "anisotropy_energy_meV_per_magnetic_atom": -0.042, "easy_plane_at_right_angles_to": "c", "direction_is_clear_of_the_k_point_error": true, "field_that_turns_it_out_of_the_plane_T": 1.6, "spin_magnetisation_T": 0.21, "orbital_moments_μB": {"spins along c": {"Co": 0.024, "Pd": 0.001}, "spins along a": {"Co": 0.036, "Pd": 0.004}}}, "ground_state": {"method": "r²SCAN", "program": "dft", "energy_above_hull_meV_per_atom": 15, "magnetic_order": "ferromagnetic"}, "notes_on_the_results": {"notes": ["Spin–orbit coupling is added to the collinear state by second variation. In r²SCAN the spin moments within atomic spheres are Co 1.00, Pd 0.06 μB.", "The spins lie in the plane at right angles to c. Along c they cost 0.042 meV per magnetic atom more, so K = −0.130 MJ/m³, to within about 0.014 from the k-points and how they are summed.", "In meV per magnetic atom, the energy along a less that along c is made of −0.042 from spin–orbit coupling in second variation with smearing, +0.005 from removing the smearing and −0.005 from the dipolar fields between the atoms (without a sample's shape). Half the change in each element's spin–orbit energy is Co −0.037, Pd −0.006, Al +0.000. That splits what two elements cause together equally between them, and would add up to the first part if second order were exact.", "Orbital moments are means over a site's atoms, projected on orthogonalised (Löwdin) atomic orbitals, in second variation, and positive where parallel to the atom's spin.", "As a magnet it has no easy axis, and so no magnetic hardness.", "The dipolar part is summed over the spin density of the run without spin–orbit coupling. It leaves out each atom's field on itself, taking an atom to be all the points that lie nearest to it. With touching spheres as the atoms, it would be −0.0042 meV per magnetic atom, in place of −0.0046.", "In its projected form, r²SCAN sees the spin density only along the direction that is being tested, so a tilt of the spins away from that direction has no exchange field.", "The finest k-mesh has 9,464 points. The directions' energies are summed on it by tetrahedra, which have no smearing but converge more slowly with the k-mesh. The density, the spin and orbital moments and the elements' shares have a Gaussian smearing of 0.1 eV. The PAW data and the cutoff, of 561 eV, are the defaults of the DFT code."]}, "run_times": {"this_property": ["r²SCAN single point (4 atoms, 1,183 k-points, spin-polarised): 12 s on 4 vCPUs (Intel Xeon).", "NumPy and SciPy, dipolar sum over the spin density: 2 s on 4 vCPUs (Intel Xeon).", "r²SCAN single point with force-theorem magnetic anisotropy, continued from the converged state (4 atoms, 1,183 k-points, 9,464-point k-mesh for the non-self-consistent bands, spin-polarised): 69 s on 4 vCPUs (Intel Xeon).", "Together these used 5.5 vCPU-minutes."]}}